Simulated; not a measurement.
{"material": "amorphous Al₀.₅La₀.₅O₀.₉₁N₀.₃₉ on GaN", "family": "amorphous insulators on GaN and silicon carbide", "design": {"channel": "GaN", "host": "Al", "guest": "La", "share": 0.5, "nitrogen": 0.3}, "what": "one periodic stack of amorphous Al₀.₅La₀.₅O₀.₉₁N₀.₃₉ and GaN(0001), with two interfaces", "formula": "Al25Ga120La25H18N142O51", "method": "Quenched from the melt with the learned potential PET-MAD, and partly relaxed in r²SCAN with the channel's inner planes held. The barriers use this stack's line-up, HSE06 edges for the channel, and dielectric-dependent PBE0 edges for the vibrating glass. The channel is two mirrored halves, whose backs are capped with hydrogen and face each other across a gap.", "check_against_measurements": {"summary": "Barriers for holes were compared with 18 photoemission values from three groups, mostly of simple oxides on GaN. A change of insulator within one group's values was 0.63 eV off, against 1.03 eV for predicting no change, but among the metal oxides alone it was hardly better than predicting no change. Barriers for electrons failed the same check (1.6 eV off, no better than no change), and oxynitrides, the interface's own dipole and the other properties are unchecked.", "properties": {"barrier for holes": {"bar": "missed, with an error in a change of 0.63 eV, where 0.5 was allowed and predicting no change gives 1.03", "least_change_taken_as_resolved": "0.65 eV"}}, "failed": {"barrier for electrons": "an error in a change of 1.63 eV, against a bar of 0.50 and 1.60 for predicting no change"}}, "known_limit": "Against 12 measured cases on GaN and SiC, ten of this method's conduction edges were within about 0.8 eV, as often high as low. MgO's was about 3 eV too low, and that of an oxide of Al and Ti 1.5 eV too high. So a change in the barrier for electrons between insulators was no better than predicting none.", "caveats": ["By our own rule, a cell is partly crystallised if its cations' strongest Bragg peak is over half a perfect crystal's. Glassy ones have 0.15 to 0.4 of it, and some lie between.", "The hybrid's gaps of these glasses can miss those of real films by about 2 eV either way. Silica's is 9.9 eV against a measured 8.9 (Afanas'ev and Stesmans, 2000), and MgO's barriers on GaN are 2.3 eV for holes and 0.1 for electrons, against a measured 1.2 and 2.8 (Supardan and colleagues, 2019)."], "against_photoemission": "This very pair wasn't compared. In the check's Al₂O₃ on GaN, the insulator's conduction edge over the channel's valence edge is 0.13 eV above the median of 3 series of measurements (whose values span 0.8 eV), and the barrier for holes is within 0.1 eV of the median of 2 series of measurements (whose values span 0.8 eV). In the check's Al₀.₆₄Ti₀.₃₆O₁.₆₈ on GaN, the insulator's conduction edge over the channel's valence edge is 1.55 eV above one group's measured value, and the barrier for holes is 0.66 eV above one group's measured value. In the check's La₂O₃ on GaN, the barrier for holes is 0.97 eV below one group's measured value. Nitrogen moves the valence edge, and this design may miss by another amount.", "quench_ps": 13.8, "partly_crystallised": false, "strongest_bragg_peak_of_the_cations": 0.161, "barriers_ev": {"electrons": 1.241, "holes": -0.162}, "r2scan_gap_at_one_k_point_ev": 1.066, "largest_force_left_ev_angstrom": 0.477, "structure_from_learned_potential": {"lattice_angstrom": [[9.567, 5.524, 0.0], [-9.567, 5.524, 0.0], [0.0, 0.0, 48.39]], "sites_fractional": [["Ga", 0.0051, 0.509, 0.5784], ["Ga", 0.1674, 0.8345, 0.578], ["Ga", 0.9882, 0.9878, 0.5809], ["Ga", 0.1677, 0.3352, 0.5818], ["Ga", 0.3353, 0.6659, 0.5817], ["Ga", 0.3382, 0.168, 0.5705], ["Ga", 0.5036, 0.4946, 0.584], ["Ga", 0.6632, 0.8293, 0.5833], ["Ga", 0.5068, 0.0013, 0.5809], ["Ga", 0.6731, 0.3313, 0.5788], ["Ga", 0.8339, 0.666, 0.5789], ["Ga", 0.8348, 0.164, 0.577], ["N", 0.1765, 0.6734, 0.5652], ["N", 0.3391, 0.0006, 0.5666], ["N", 0.1638, 0.1612, 0.569], ["N", 0.3365, 0.4969, 0.5685], ["N", 0.5016, 0.8333, 0.5675], ["N", 0.5051, 0.3341, 0.5657], ["N", 0.6635, 0.6645, 0.5675], ["N", 0.8303, 0.9935, 0.5662], ["N", 0.6672, 0.1644, 0.5655], ["N", 0.8338, 0.5, 0.565], ["N", 0.0006, 0.8335, 0.5655], ["N", 0.0036, 0.3353, 0.5667], ["Ga", 0.1687, 0.6671, 0.5257], ["Ga", 0.3344, 0.9973, 0.5251], ["Ga", 0.1631, 0.166, 0.5259], ["Ga", 0.3346, 0.5003, 0.5275], ["Ga", 0.5006, 0.8326, 0.5271], ["Ga", 0.5037, 0.3374, 0.5252], ["Ga", 0.6657, 0.6669, 0.5272], ["Ga", 0.8317, 0.9974, 0.5262], ["Ga", 0.6661, 0.1663, 0.5257], ["Ga", 0.8337, 0.5006, 0.5256], ["Ga", 0.9993, 0.833, 0.5257], ["Ga", 0.0008, 0.3343, 0.5262], ["N", 0.0, 0.5, 0.5129], ["N", 0.1667, 0.8333, 0.5129], ["N", 0.0, 0.0, 0.5129], ["N", 0.1667, 0.3333, 0.5129], ["N", 0.3333, 0.6667, 0.5129], ["N", 0.3333, 0.1667, 0.5129], ["N", 0.5, 0.5, 0.5129], ["N", 0.6667, 0.8333, 0.5129], ["N", 0.5, 0.0, 0.5129], ["N", 0.6667, 0.3333, 0.5129], ["N", 0.8333, 0.6667, 0.5129], ["N", 0.8333, 0.1667, 0.5129], ["Ga", 0.0, 0.5, 0.4725], ["Ga", 0.1667, 0.8333, 0.4725], ["Ga", 0.0, 0.0, 0.4725], ["Ga", 0.1667, 0.3333, 0.4725], ["Ga", 0.3333, 0.6667, 0.4725], ["Ga", 0.3333, 0.1667, 0.4725], ["Ga", 0.5, 0.5, 0.4725], ["Ga", 0.6667, 0.8333, 0.4725], ["Ga", 0.5, 0.0, 0.4725], ["Ga", 0.6667, 0.3333, 0.4725], ["Ga", 0.8333, 0.6667, 0.4725], ["Ga", 0.8333, 0.1667, 0.4725], ["N", 0.1667, 0.6667, 0.4593], ["N", 0.3333, 1.0, 0.4593], ["N", 0.1667, 0.1667, 0.4593], ["N", 0.3333, 0.5, 0.4593], ["N", 0.5, 0.8333, 0.4593], ["N", 0.5, 0.3333, 0.4593], ["N", 0.6667, 0.6667, 0.4593], ["N", 0.8333, 1.0, 0.4593], ["N", 0.6667, 0.1667, 0.4593], ["N", 0.8333, 0.5, 0.4593], ["N", 0.0, 0.8333, 0.4593], ["N", 1.0, 0.3333, 0.4593], ["Ga", 0.1667, 0.6667, 0.4188], ["Ga", 0.3333, 1.0, 0.4188], ["Ga", 0.1667, 0.1667, 0.4188], ["Ga", 0.3333, 0.5, 0.4188], ["Ga", 0.5, 0.8333, 0.4188], ["Ga", 0.5, 0.3333, 0.4188], ["Ga", 0.6667, 0.6667, 0.4188], ["Ga", 0.8333, 1.0, 0.4188], ["Ga", 0.6667, 0.1667, 0.4188], ["Ga", 0.8333, 0.5, 0.4188], ["Ga", 0.0, 0.8333, 0.4188], ["Ga", 1.0, 0.3333, 0.4188], ["N", 0.0, 0.5, 0.4056], ["N", 0.1667, 0.8333, 0.4056], ["N", 0.0, 0.0, 0.4056], ["N", 0.1667, 0.3333, 0.4056], ["N", 0.3333, 0.6667, 0.4056], ["N", 0.3333, 0.1667, 0.4056], ["N", 0.5, 0.5, 0.4056], ["N", 0.6667, 0.8333, 0.4056], ["N", 0.5, 0.0, 0.4056], ["N", 0.6667, 0.3333, 0.4056], ["N", 0.8333, 0.6667, 0.4056], ["N", 0.8333, 0.1667, 0.4056], ["Ga", 0.0, 0.5, 0.3651], ["Ga", 0.1667, 0.8333, 0.3651], ["Ga", 0.0, 0.0, 0.3651], ["Ga", 0.1667, 0.3333, 0.3651], ["Ga", 0.3333, 0.6667, 0.3651], ["Ga", 0.3333, 0.1667, 0.3651], ["Ga", 0.5, 0.5, 0.3651], ["Ga", 0.6667, 0.8333, 0.3651], ["Ga", 0.5, 0.0, 0.3651], ["Ga", 0.6667, 0.3333, 0.3651], ["Ga", 0.8333, 0.6667, 0.3651], ["Ga", 0.8333, 0.1667, 0.3651], ["N", 0.1667, 0.6667, 0.3519], ["N", 0.3333, 1.0, 0.3519], ["N", 0.1667, 0.1667, 0.3519], ["N", 0.3333, 0.5, 0.3519], ["N", 0.5, 0.8333, 0.3519], ["N", 0.5, 0.3333, 0.3519], ["N", 0.6667, 0.6667, 0.3519], ["N", 0.8333, 1.0, 0.3519], ["N", 0.6667, 0.1667, 0.3519], ["N", 0.8333, 0.5, 0.3519], ["N", 0.0, 0.8333, 0.3519], ["N", 1.0, 0.3333, 0.3519], ["H", 0.3333, 1.0, 0.3308], ["H", 0.1667, 0.1667, 0.3308], ["H", 0.3333, 0.5, 0.3308], ["H", 0.5, 0.8333, 0.3308], ["H", 0.6667, 0.6667, 0.3308], ["H", 0.6667, 0.1667, 0.3308], ["H", 0.8333, 0.5, 0.3308], ["H", 0.0, 0.8333, 0.3308], ["H", 1.0, 0.3333, 0.3308], ["Ga", 0.9963, 0.4994, 0.9944], ["Ga", 0.1608, 0.8274, 0.0023], ["Ga", 0.0039, 0.9984, 0.0006], ["Ga", 0.1633, 0.3333, 0.0084], ["Ga", 0.3334, 0.665, 0.9978], ["Ga", 0.3331, 0.1725, 0.0034], ["Ga", 0.4981, 0.4983, 0.9989], ["Ga", 0.6636, 0.8361, 0.0012], ["Ga", 0.4932, 0.0006, 0.9974], ["Ga", 0.6659, 0.334, 0.0007], ["Ga", 0.8311, 0.6659, 0.0033], ["Ga", 0.8341, 0.1635, 0.9994], ["N", 0.1641, 0.6602, 0.0126], ["N", 0.329, 0.0004, 0.013], ["N", 0.1642, 0.1672, 0.0154], ["N", 0.3335, 0.4995, 0.0132], ["N", 0.4955, 0.835, 0.0123], ["N", 0.5027, 0.3373, 0.0146], ["N", 0.6605, 0.6665, 0.0139], ["N", 0.8352, 0.9988, 0.013], ["N", 0.6649, 0.1638, 0.0118], ["N", 0.8347, 0.4981, 0.0128], ["N", 0.9983, 0.8323, 0.0149], ["N", 0.9961, 0.3353, 0.0125], ["Ga", 0.1659, 0.6643, 0.0529], ["Ga", 0.3335, 0.9994, 0.0537], ["Ga", 0.1661, 0.1651, 0.0555], ["Ga", 0.336, 0.5025, 0.0543], ["Ga", 0.4989, 0.8338, 0.0531], ["Ga", 0.5015, 0.335, 0.0544], ["Ga", 0.6654, 0.6666, 0.054], ["Ga", 0.8337, 0.9998, 0.0536], ["Ga", 0.6657, 0.1656, 0.0529], ["Ga", 0.8345, 0.4993, 0.0534], ["Ga", 0.0002, 0.8334, 0.0547], ["Ga", 0.9971, 0.3344, 0.054], ["N", 0.0, 0.5, 0.0669], ["N", 0.1667, 0.8333, 0.0669], ["N", 0.0, 0.0, 0.0669], ["N", 0.1667, 0.3333, 0.0669], ["N", 0.3333, 0.6667, 0.0669], ["N", 0.3333, 0.1667, 0.0669], ["N", 0.5, 0.5, 0.0669], ["N", 0.6667, 0.8333, 0.0669], ["N", 0.5, 0.0, 0.0669], ["N", 0.6667, 0.3333, 0.0669], ["N", 0.8333, 0.6667, 0.0669], ["N", 0.8333, 0.1667, 0.0669], ["Ga", 0.0, 0.5, 0.1073], ["Ga", 0.1667, 0.8333, 0.1073], ["Ga", 0.0, 0.0, 0.1073], ["Ga", 0.1667, 0.3333, 0.1073], ["Ga", 0.3333, 0.6667, 0.1073], ["Ga", 0.3333, 0.1667, 0.1073], ["Ga", 0.5, 0.5, 0.1073], ["Ga", 0.6667, 0.8333, 0.1073], ["Ga", 0.5, 0.0, 0.1073], ["Ga", 0.6667, 0.3333, 0.1073], ["Ga", 0.8333, 0.6667, 0.1073], ["Ga", 0.8333, 0.1667, 0.1073], ["N", 0.1667, 0.6667, 0.1206], ["N", 0.3333, 1.0, 0.1206], ["N", 0.1667, 0.1667, 0.1206], ["N", 0.3333, 0.5, 0.1206], ["N", 0.5, 0.8333, 0.1206], ["N", 0.5, 0.3333, 0.1206], ["N", 0.6667, 0.6667, 0.1206], ["N", 0.8333, 1.0, 0.1206], ["N", 0.6667, 0.1667, 0.1206], ["N", 0.8333, 0.5, 0.1206], ["N", 0.0, 0.8333, 0.1206], ["N", 1.0, 0.3333, 0.1206], ["Ga", 0.1667, 0.6667, 0.161], ["Ga", 0.3333, 1.0, 0.161], ["Ga", 0.1667, 0.1667, 0.161], ["Ga", 0.3333, 0.5, 0.161], ["Ga", 0.5, 0.8333, 0.161], ["Ga", 0.5, 0.3333, 0.161], ["Ga", 0.6667, 0.6667, 0.161], ["Ga", 0.8333, 1.0, 0.161], ["Ga", 0.6667, 0.1667, 0.161], ["Ga", 0.8333, 0.5, 0.161], ["Ga", 0.0, 0.8333, 0.161], ["Ga", 1.0, 0.3333, 0.161], ["N", 0.0, 0.5, 0.1742], ["N", 0.1667, 0.8333, 0.1742], ["N", 0.0, 0.0, 0.1742], ["N", 0.1667, 0.3333, 0.1742], ["N", 0.3333, 0.6667, 0.1742], ["N", 0.3333, 0.1667, 0.1742], ["N", 0.5, 0.5, 0.1742], ["N", 0.6667, 0.8333, 0.1742], ["N", 0.5, 0.0, 0.1742], ["N", 0.6667, 0.3333, 0.1742], ["N", 0.8333, 0.6667, 0.1742], ["N", 0.8333, 0.1667, 0.1742], ["Ga", 0.0, 0.5, 0.2147], ["Ga", 0.1667, 0.8333, 0.2147], ["Ga", 0.0, 0.0, 0.2147], ["Ga", 0.1667, 0.3333, 0.2147], ["Ga", 0.3333, 0.6667, 0.2147], ["Ga", 0.3333, 0.1667, 0.2147], ["Ga", 0.5, 0.5, 0.2147], ["Ga", 0.6667, 0.8333, 0.2147], ["Ga", 0.5, 0.0, 0.2147], ["Ga", 0.6667, 0.3333, 0.2147], ["Ga", 0.8333, 0.6667, 0.2147], ["Ga", 0.8333, 0.1667, 0.2147], ["N", 0.1667, 0.6667, 0.2279], ["N", 0.3333, 1.0, 0.2279], ["N", 0.1667, 0.1667, 0.2279], ["N", 0.3333, 0.5, 0.2279], ["N", 0.5, 0.8333, 0.2279], ["N", 0.5, 0.3333, 0.2279], ["N", 0.6667, 0.6667, 0.2279], ["N", 0.8333, 1.0, 0.2279], ["N", 0.6667, 0.1667, 0.2279], ["N", 0.8333, 0.5, 0.2279], ["N", 0.0, 0.8333, 0.2279], ["N", 1.0, 0.3333, 0.2279], ["H", 0.3333, 1.0, 0.249], ["H", 0.1667, 0.1667, 0.249], ["H", 0.3333, 0.5, 0.249], ["H", 0.5, 0.8333, 0.249], ["H", 0.6667, 0.6667, 0.249], ["H", 0.6667, 0.1667, 0.249], ["H", 0.8333, 0.5, 0.249], ["H", 0.0, 0.8333, 0.249], ["H", 1.0, 0.3333, 0.249], ["Al", 0.4984, 0.3353, 0.9499], ["Al", 0.0452, 0.3414, 0.8121], ["O", 0.0582, 0.4905, 0.7557], ["O", 0.4545, 0.4582, 0.77], ["O", 0.1867, 0.4791, 0.887], ["N", 0.2665, 0.4654, 0.7271], ["N", 0.8623, 0.2435, 0.7989], ["N", 0.7599, 0.7228, 0.6698], ["La", 0.2935, 0.4625, 0.9304], ["N", 0.3591, 0.6829, 0.7777], ["Al", 0.7303, 0.8202, 0.8388], ["La", 0.4926, 0.854, 0.9295], ["N", 0.5646, 0.4743, 0.7129], ["O", 0.8543, 0.1614, 0.9617], ["O", 0.2064, 0.1482, 0.6789], ["O", 0.5986, 0.6867, 0.8198], ["O", 0.5939, 0.0116, 0.7858], ["O", 0.1454, 0.8047, 0.9641], ["O", 0.9937, 0.3456, 0.6889], ["La", 0.0499, 0.9829, 0.8678], ["O", 0.7235, 0.2903, 0.7084], ["Al", 0.3553, 0.9266, 0.8374], ["O", 0.0472, 0.0113, 0.9638], ["O", 0.7067, 0.2816, 0.8869], ["O", 0.1392, 0.7815, 0.732], ["O", 0.8019, 0.9473, 0.7732], ["La", 0.1451, 0.6013, 0.7079], ["O", 0.468, 0.9992, 0.9591], ["O", 0.9724, 0.9712, 0.6209], ["La", 0.4108, 0.5777, 0.8506], ["Al", 0.1422, 0.3118, 0.8742], ["O", 0.7597, 0.4681, 0.6625], ["O", 0.2976, 0.2383, 0.7419], ["N", 0.1993, 0.9241, 0.8522], ["O", 0.5161, 0.0917, 0.843], ["O", 0.2187, 0.7543, 0.9167], ["Al", 0.8178, 0.8137, 0.6355], ["N", 0.3467, 0.7534, 0.8445], ["La", 0.6583, 0.6786, 0.7751], ["La", 0.9327, 0.6797, 0.927], ["N", 0.3033, 0.8841, 0.7991], ["O", 0.3118, 0.3375, 0.8666], ["O", 0.5239, 0.0102, 0.6199], ["O", 0.0428, 0.9119, 0.9113], ["La", 0.1081, 0.2179, 0.7121], ["N", 0.9091, 0.7246, 0.7762], ["N", 0.6725, 0.8429, 0.6234], ["Al", 0.764, 0.0467, 0.7964], ["N", 0.3194, 0.1696, 0.7994], ["O", 0.7328, 0.4641, 0.8287], ["N", 0.8451, 0.674, 0.6181], ["Al", 0.2701, 0.698, 0.8086], ["N", 0.9986, 0.5085, 0.9539], ["La", 0.3131, 0.8268, 0.6467], ["La", 0.2636, 0.0094, 0.7177], ["O", 0.647, 0.3319, 0.962], ["La", 0.5605, 0.9161, 0.7058], ["Al", 0.9729, 0.768, 0.7393], ["Al", 0.6845, 0.0146, 0.6322], ["O", 0.8131, 0.6758, 0.9661], ["O", 0.3821, 0.7266, 0.6826], ["Al", 0.7041, 0.4335, 0.7241], ["O", 0.4452, 0.2615, 0.9167], ["O", 0.9097, 0.6122, 0.8795], ["O", 0.6268, 0.5527, 0.8719], ["Al", 0.8503, 0.9532, 0.7377], ["La", 0.1266, 0.9391, 0.7985], ["N", 0.0608, 0.6997, 0.6669], ["La", 0.8929, 0.0117, 0.9329], ["La", 0.9019, 0.5311, 0.7931], ["N", 0.5062, 0.5019, 0.9586], ["O", 0.464, 0.6335, 0.9041], ["La", 0.537, 0.1965, 0.7964], ["O", 0.8641, 0.7776, 0.8429], ["N", 0.5228, 0.4694, 0.6224], ["Al", 0.6336, 0.6855, 0.8931], ["Al", 0.2334, 0.5117, 0.7622], ["O", 0.3401, 0.2119, 0.9663], ["La", 0.7299, 0.114, 0.864], ["Al", 0.303, 0.2943, 0.7785], ["Al", 0.4254, 0.8752, 0.7725], ["O", 0.1807, 0.3583, 0.787], ["O", 0.7089, 0.3802, 0.7601], ["Al", 0.016, 0.6906, 0.6292], ["O", 0.7878, 0.9901, 0.8289], ["N", 0.0304, 0.5468, 0.6155], ["Al", 0.1728, 0.668, 0.95], ["O", 0.0424, 0.2678, 0.8444], ["O", 0.6582, 0.8259, 0.9621], ["La", 0.191, 0.1332, 0.6347], ["N", 0.8379, 0.0985, 0.721], ["O", 0.7092, 0.0484, 0.9107], ["N", 0.8474, 0.6194, 0.7163], ["N", 0.7037, 0.0972, 0.6667], ["Al", 0.6626, 0.6715, 0.9535], ["O", 0.4367, 0.9494, 0.7394], ["O", 0.8264, 0.1525, 0.6146], ["La", 0.7815, 0.2784, 0.9329], ["Al", 0.7881, 0.596, 0.8541], ["La", 0.976, 0.3566, 0.6381], ["Al", 0.7013, 0.6609, 0.7055], ["La", 0.49, 0.6236, 0.6492], ["O", 0.6674, 0.8259, 0.8718], ["Al", 0.4097, 0.4261, 0.733], ["O", 0.0557, 0.1806, 0.8995], ["O", 0.6864, 0.3381, 0.6166], ["La", 0.2476, 0.015, 0.9389], ["La", 0.1413, 0.6619, 0.8725], ["La", 0.8562, 0.2773, 0.7519], ["La", 0.5841, 0.2228, 0.6611], ["Al", 0.8191, 0.2061, 0.6939], ["O", 0.1083, 0.5332, 0.8168], ["O", 0.7443, 0.7319, 0.9205], ["N", 0.3237, 0.65, 0.9586], ["O", 0.1608, 0.8584, 0.6161], ["Al", 0.7024, 0.4991, 0.6298], ["O", 0.6913, 0.7875, 0.7275], ["O", 0.4064, 0.0135, 0.6805], ["N", 0.0189, 0.9577, 0.7327], ["Al", 0.8785, 0.6374, 0.6778], ["O", 0.154, 0.3088, 0.6203], ["O", 0.3563, 0.6738, 0.6197], ["La", 0.5065, 0.2886, 0.8715]]}, "structure_after_r2scan": {"lattice_angstrom": [[9.567, 5.524, 0.0], [-9.567, 5.524, 0.0], [0.0, 0.0, 48.39]], "sites_fractional": [["Ga", 0.0047, 0.5048, 0.5789], ["Ga", 0.1681, 0.8333, 0.5776], ["Ga", 0.9932, 0.9905, 0.5814], ["Ga", 0.1724, 0.3321, 0.5816], ["Ga", 0.3361, 0.6654, 0.5822], ["Ga", 0.339, 0.168, 0.5709], ["Ga", 0.5051, 0.4983, 0.5838], ["Ga", 0.6662, 0.8308, 0.5834], ["Ga", 0.5093, 0.0015, 0.5807], ["Ga", 0.6727, 0.3321, 0.5787], ["Ga", 0.8362, 0.6673, 0.579], ["Ga", 0.8367, 0.1655, 0.5787], ["N", 0.1757, 0.671, 0.5655], ["N", 0.3408, 0.0005, 0.5667], ["N", 0.1652, 0.16, 0.5677], ["N", 0.3376, 0.498, 0.5683], ["N", 0.5026, 0.8328, 0.5675], ["N", 0.505, 0.335, 0.5657], ["N", 0.6668, 0.6668, 0.5673], ["N", 0.8339, 0.9966, 0.5668], ["N", 0.6701, 0.1658, 0.5658], ["N", 0.835, 0.5002, 0.5651], ["N", 0.0024, 0.8346, 0.5654], ["N", 0.006, 0.3331, 0.5671], ["Ga", 0.1686, 0.6666, 0.5261], ["Ga", 0.3347, 0.9976, 0.5253], ["Ga", 0.1632, 0.1657, 0.5259], ["Ga", 0.3346, 0.5005, 0.5276], ["Ga", 0.5006, 0.8324, 0.5273], ["Ga", 0.5036, 0.3374, 0.5254], ["Ga", 0.6663, 0.6673, 0.5273], ["Ga", 0.8323, 0.9982, 0.5268], ["Ga", 0.667, 0.1665, 0.526], ["Ga", 0.834, 0.5008, 0.5258], ["Ga", 0.9993, 0.8333, 0.5258], ["Ga", 0.0008, 0.3337, 0.5267], ["N", 0.0, 0.5, 0.5129], ["N", 0.1667, 0.8333, 0.5129], ["N", 0.0, 0.0, 0.5129], ["N", 0.1667, 0.3333, 0.5129], ["N", 0.3333, 0.6667, 0.5129], ["N", 0.3333, 0.1667, 0.5129], ["N", 0.5, 0.5, 0.5129], ["N", 0.6667, 0.8333, 0.5129], ["N", 0.5, 0.0, 0.5129], ["N", 0.6667, 0.3333, 0.5129], ["N", 0.8333, 0.6667, 0.5129], ["N", 0.8333, 0.1667, 0.5129], ["Ga", 0.0, 0.5, 0.4725], ["Ga", 0.1667, 0.8333, 0.4725], ["Ga", 0.0, 0.0, 0.4725], ["Ga", 0.1667, 0.3333, 0.4725], ["Ga", 0.3333, 0.6667, 0.4725], ["Ga", 0.3333, 0.1667, 0.4725], ["Ga", 0.5, 0.5, 0.4725], ["Ga", 0.6667, 0.8333, 0.4725], ["Ga", 0.5, 0.0, 0.4725], ["Ga", 0.6667, 0.3333, 0.4725], ["Ga", 0.8333, 0.6667, 0.4725], ["Ga", 0.8333, 0.1667, 0.4725], ["N", 0.1667, 0.6667, 0.4593], ["N", 0.3333, 1.0, 0.4593], ["N", 0.1667, 0.1667, 0.4593], ["N", 0.3333, 0.5, 0.4593], ["N", 0.5, 0.8333, 0.4593], ["N", 0.5, 0.3333, 0.4593], ["N", 0.6667, 0.6667, 0.4593], ["N", 0.8333, 1.0, 0.4593], ["N", 0.6667, 0.1667, 0.4593], ["N", 0.8333, 0.5, 0.4593], ["N", 0.0, 0.8333, 0.4593], ["N", 1.0, 0.3333, 0.4593], ["Ga", 0.1667, 0.6667, 0.4188], ["Ga", 0.3333, 1.0, 0.4188], ["Ga", 0.1667, 0.1667, 0.4188], ["Ga", 0.3333, 0.5, 0.4188], ["Ga", 0.5, 0.8333, 0.4188], ["Ga", 0.5, 0.3333, 0.4188], ["Ga", 0.6667, 0.6667, 0.4188], ["Ga", 0.8333, 1.0, 0.4188], ["Ga", 0.6667, 0.1667, 0.4188], ["Ga", 0.8333, 0.5, 0.4188], ["Ga", 0.0, 0.8333, 0.4188], ["Ga", 1.0, 0.3333, 0.4188], ["N", 0.0, 0.5, 0.4056], ["N", 0.1667, 0.8333, 0.4056], ["N", 0.0, 0.0, 0.4056], ["N", 0.1667, 0.3333, 0.4056], ["N", 0.3333, 0.6667, 0.4056], ["N", 0.3333, 0.1667, 0.4056], ["N", 0.5, 0.5, 0.4056], ["N", 0.6667, 0.8333, 0.4056], ["N", 0.5, 0.0, 0.4056], ["N", 0.6667, 0.3333, 0.4056], ["N", 0.8333, 0.6667, 0.4056], ["N", 0.8333, 0.1667, 0.4056], ["Ga", 0.0, 0.5, 0.3651], ["Ga", 0.1667, 0.8333, 0.3651], ["Ga", 0.0, 0.0, 0.3651], ["Ga", 0.1667, 0.3333, 0.3651], ["Ga", 0.3333, 0.6667, 0.3651], ["Ga", 0.3333, 0.1667, 0.3651], ["Ga", 0.5, 0.5, 0.3651], ["Ga", 0.6667, 0.8333, 0.3651], ["Ga", 0.5, 0.0, 0.3651], ["Ga", 0.6667, 0.3333, 0.3651], ["Ga", 0.8333, 0.6667, 0.3651], ["Ga", 0.8333, 0.1667, 0.3651], ["N", 0.1667, 0.6667, 0.3519], ["N", 0.3333, 1.0, 0.3519], ["N", 0.1667, 0.1667, 0.3519], ["N", 0.3333, 0.5, 0.3519], ["N", 0.5, 0.8333, 0.3519], ["N", 0.5, 0.3333, 0.3519], ["N", 0.6667, 0.6667, 0.3519], ["N", 0.8333, 1.0, 0.3519], ["N", 0.6667, 0.1667, 0.3519], ["N", 0.8333, 0.5, 0.3519], ["N", 0.0, 0.8333, 0.3519], ["N", 1.0, 0.3333, 0.3519], ["H", 0.3333, 1.0, 0.3308], ["H", 0.1667, 0.1667, 0.3308], ["H", 0.3333, 0.5, 0.3308], ["H", 0.5, 0.8333, 0.3308], ["H", 0.6667, 0.6667, 0.3308], ["H", 0.6667, 0.1667, 0.3308], ["H", 0.8333, 0.5, 0.3308], ["H", 0.0, 0.8333, 0.3308], ["H", 1.0, 0.3333, 0.3308], ["Ga", 0.9923, 0.4994, 0.9945], ["Ga", 0.1611, 0.8281, 0.0025], ["Ga", 0.001, 0.9993, 0.9992], ["Ga", 0.1616, 0.3322, 0.0079], ["Ga", 0.3298, 0.6643, 0.9973], ["Ga", 0.3294, 0.1682, 0.0036], ["Ga", 0.4928, 0.4946, 0.9991], ["Ga", 0.661, 0.8334, 0.9999], ["Ga", 0.4955, 0.0021, 0.9972], ["Ga", 0.6638, 0.3354, 0.0019], ["Ga", 0.8307, 0.6667, 0.0024], ["Ga", 0.8332, 0.1621, 0.9984], ["N", 0.1621, 0.6599, 0.0129], ["N", 0.3304, 0.9994, 0.0133], ["N", 0.1612, 0.1655, 0.0153], ["N", 0.3307, 0.4996, 0.0134], ["N", 0.4949, 0.8345, 0.012], ["N", 0.4975, 0.3344, 0.0151], ["N", 0.6585, 0.6647, 0.0134], ["N", 0.8318, 0.9965, 0.0126], ["N", 0.666, 0.1656, 0.0119], ["N", 0.8328, 0.4998, 0.0134], ["N", 0.9976, 0.8339, 0.0143], ["N", 0.9943, 0.3339, 0.0122], ["Ga", 0.1658, 0.6643, 0.0528], ["Ga", 0.3339, 0.9992, 0.0537], ["Ga", 0.1655, 0.1648, 0.0552], ["Ga", 0.3355, 0.5025, 0.0541], ["Ga", 0.4989, 0.8338, 0.0526], ["Ga", 0.5006, 0.3347, 0.0545], ["Ga", 0.6654, 0.6667, 0.0535], ["Ga", 0.8332, 0.9993, 0.0531], ["Ga", 0.666, 0.1655, 0.0528], ["Ga", 0.8345, 0.5002, 0.0534], ["Ga", 0.9998, 0.8337, 0.0541], ["Ga", 0.9965, 0.3342, 0.0535], ["N", 0.0, 0.5, 0.0669], ["N", 0.1667, 0.8333, 0.0669], ["N", 0.0, 0.0, 0.0669], ["N", 0.1667, 0.3333, 0.0669], ["N", 0.3333, 0.6667, 0.0669], ["N", 0.3333, 0.1667, 0.0669], ["N", 0.5, 0.5, 0.0669], ["N", 0.6667, 0.8333, 0.0669], ["N", 0.5, 0.0, 0.0669], ["N", 0.6667, 0.3333, 0.0669], ["N", 0.8333, 0.6667, 0.0669], ["N", 0.8333, 0.1667, 0.0669], ["Ga", 0.0, 0.5, 0.1073], ["Ga", 0.1667, 0.8333, 0.1073], ["Ga", 0.0, 0.0, 0.1073], ["Ga", 0.1667, 0.3333, 0.1073], ["Ga", 0.3333, 0.6667, 0.1073], ["Ga", 0.3333, 0.1667, 0.1073], ["Ga", 0.5, 0.5, 0.1073], ["Ga", 0.6667, 0.8333, 0.1073], ["Ga", 0.5, 0.0, 0.1073], ["Ga", 0.6667, 0.3333, 0.1073], ["Ga", 0.8333, 0.6667, 0.1073], ["Ga", 0.8333, 0.1667, 0.1073], ["N", 0.1667, 0.6667, 0.1206], ["N", 0.3333, 1.0, 0.1206], ["N", 0.1667, 0.1667, 0.1206], ["N", 0.3333, 0.5, 0.1206], ["N", 0.5, 0.8333, 0.1206], ["N", 0.5, 0.3333, 0.1206], ["N", 0.6667, 0.6667, 0.1206], ["N", 0.8333, 1.0, 0.1206], ["N", 0.6667, 0.1667, 0.1206], ["N", 0.8333, 0.5, 0.1206], ["N", 0.0, 0.8333, 0.1206], ["N", 1.0, 0.3333, 0.1206], ["Ga", 0.1667, 0.6667, 0.161], ["Ga", 0.3333, 1.0, 0.161], ["Ga", 0.1667, 0.1667, 0.161], ["Ga", 0.3333, 0.5, 0.161], ["Ga", 0.5, 0.8333, 0.161], ["Ga", 0.5, 0.3333, 0.161], ["Ga", 0.6667, 0.6667, 0.161], ["Ga", 0.8333, 1.0, 0.161], ["Ga", 0.6667, 0.1667, 0.161], ["Ga", 0.8333, 0.5, 0.161], ["Ga", 0.0, 0.8333, 0.161], ["Ga", 1.0, 0.3333, 0.161], ["N", 0.0, 0.5, 0.1742], ["N", 0.1667, 0.8333, 0.1742], ["N", 0.0, 0.0, 0.1742], ["N", 0.1667, 0.3333, 0.1742], ["N", 0.3333, 0.6667, 0.1742], ["N", 0.3333, 0.1667, 0.1742], ["N", 0.5, 0.5, 0.1742], ["N", 0.6667, 0.8333, 0.1742], ["N", 0.5, 0.0, 0.1742], ["N", 0.6667, 0.3333, 0.1742], ["N", 0.8333, 0.6667, 0.1742], ["N", 0.8333, 0.1667, 0.1742], ["Ga", 0.0, 0.5, 0.2147], ["Ga", 0.1667, 0.8333, 0.2147], ["Ga", 0.0, 0.0, 0.2147], ["Ga", 0.1667, 0.3333, 0.2147], ["Ga", 0.3333, 0.6667, 0.2147], ["Ga", 0.3333, 0.1667, 0.2147], ["Ga", 0.5, 0.5, 0.2147], ["Ga", 0.6667, 0.8333, 0.2147], ["Ga", 0.5, 0.0, 0.2147], ["Ga", 0.6667, 0.3333, 0.2147], ["Ga", 0.8333, 0.6667, 0.2147], ["Ga", 0.8333, 0.1667, 0.2147], ["N", 0.1667, 0.6667, 0.2279], ["N", 0.3333, 1.0, 0.2279], ["N", 0.1667, 0.1667, 0.2279], ["N", 0.3333, 0.5, 0.2279], ["N", 0.5, 0.8333, 0.2279], ["N", 0.5, 0.3333, 0.2279], ["N", 0.6667, 0.6667, 0.2279], ["N", 0.8333, 1.0, 0.2279], ["N", 0.6667, 0.1667, 0.2279], ["N", 0.8333, 0.5, 0.2279], ["N", 0.0, 0.8333, 0.2279], ["N", 1.0, 0.3333, 0.2279], ["H", 0.3333, 1.0, 0.249], ["H", 0.1667, 0.1667, 0.249], ["H", 0.3333, 0.5, 0.249], ["H", 0.5, 0.8333, 0.249], ["H", 0.6667, 0.6667, 0.249], ["H", 0.6667, 0.1667, 0.249], ["H", 0.8333, 0.5, 0.249], ["H", 0.0, 0.8333, 0.249], ["H", 1.0, 0.3333, 0.249], ["Al", 0.4852, 0.3237, 0.951], ["Al", 0.0572, 0.3535, 0.8092], ["O", 0.0572, 0.4869, 0.7542], ["O", 0.4702, 0.4777, 0.7692], ["O", 0.1487, 0.455, 0.8889], ["N", 0.2807, 0.4848, 0.7259], ["N", 0.8717, 0.2489, 0.7994], ["N", 0.7719, 0.7379, 0.6707], ["La", 0.2845, 0.4638, 0.9283], ["N", 0.3596, 0.7055, 0.7745], ["Al", 0.6958, 0.8166, 0.8394], ["La", 0.4764, 0.8477, 0.928], ["N", 0.5724, 0.4855, 0.7116], ["O", 0.8475, 0.1522, 0.9608], ["O", 0.1753, 0.1563, 0.6816], ["O", 0.5575, 0.6794, 0.8222], ["O", 0.602, 0.038, 0.7826], ["O", 0.1542, 0.8123, 0.9646], ["O", 0.9846, 0.338, 0.6891], ["La", 0.002, 0.9225, 0.8665], ["O", 0.722, 0.2925, 0.7077], ["Al", 0.3568, 0.9346, 0.8385], ["O", 0.0372, 0.0191, 0.9622], ["O", 0.7171, 0.3006, 0.8888], ["O", 0.1477, 0.7995, 0.7307], ["O", 0.803, 0.9503, 0.7763], ["La", 0.1411, 0.6121, 0.7073], ["O", 0.4913, 0.0116, 0.9589], ["O", 0.9807, 0.9725, 0.6209], ["La", 0.3638, 0.5408, 0.8474], ["Al", 0.1195, 0.2911, 0.8753], ["O", 0.7564, 0.476, 0.6625], ["O", 0.3093, 0.2542, 0.742], ["N", 0.1929, 0.9188, 0.8531], ["O", 0.5163, 0.0995, 0.8459], ["O", 0.204, 0.7486, 0.9162], ["Al", 0.8246, 0.8182, 0.6356], ["N", 0.3417, 0.7541, 0.8446], ["La", 0.6777, 0.6852, 0.78], ["La", 0.9088, 0.6483, 0.9248], ["N", 0.3123, 0.902, 0.7998], ["O", 0.2953, 0.326, 0.8778], ["O", 0.5289, 0.0111, 0.6194], ["O", 0.0144, 0.8878, 0.9127], ["La", 0.1048, 0.2368, 0.7167], ["N", 0.9268, 0.7362, 0.7761], ["N", 0.6786, 0.846, 0.6232], ["Al", 0.7589, 0.0545, 0.797], ["N", 0.3354, 0.1976, 0.8015], ["O", 0.7224, 0.4622, 0.8236], ["N", 0.8484, 0.6752, 0.6182], ["Al", 0.2813, 0.7156, 0.8073], ["N", 0.9884, 0.5136, 0.955], ["La", 0.3206, 0.8398, 0.6467], ["La", 0.2643, 0.0292, 0.7164], ["O", 0.6402, 0.3397, 0.9642], ["La", 0.5661, 0.8995, 0.7105], ["Al", 0.9815, 0.7801, 0.7391], ["Al", 0.686, 0.0139, 0.6333], ["O", 0.8103, 0.6761, 0.9653], ["O", 0.3805, 0.7436, 0.6834], ["Al", 0.7074, 0.4412, 0.723], ["O", 0.4525, 0.2376, 0.9189], ["O", 0.905, 0.6483, 0.8723], ["O", 0.6051, 0.5383, 0.8679], ["Al", 0.8552, 0.9588, 0.7408], ["La", 0.1389, 0.9616, 0.7964], ["N", 0.0622, 0.6984, 0.6664], ["La", 0.8676, 0.9892, 0.9305], ["La", 0.92, 0.5446, 0.7905], ["N", 0.4911, 0.4904, 0.9589], ["O", 0.4494, 0.6341, 0.9001], ["La", 0.5537, 0.2287, 0.7992], ["O", 0.822, 0.7633, 0.8325], ["N", 0.5278, 0.486, 0.6221], ["Al", 0.6166, 0.6684, 0.8908], ["Al", 0.2421, 0.5298, 0.7602], ["O", 0.3294, 0.1962, 0.9665], ["La", 0.7514, 0.1369, 0.8656], ["Al", 0.3198, 0.3149, 0.7781], ["Al", 0.4281, 0.8989, 0.7709], ["O", 0.1958, 0.3766, 0.7851], ["O", 0.7111, 0.3939, 0.7594], ["Al", 0.0164, 0.6825, 0.6291], ["O", 0.7424, 0.9849, 0.8301], ["N", 0.0228, 0.5325, 0.6162], ["Al", 0.1639, 0.6673, 0.9499], ["O", 0.0797, 0.294, 0.8409], ["O", 0.6506, 0.8148, 0.9607], ["La", 0.1989, 0.1205, 0.6397], ["N", 0.8294, 0.0951, 0.7233], ["O", 0.6828, 0.0374, 0.9099], ["N", 0.8571, 0.6273, 0.7161], ["N", 0.686, 0.0754, 0.6693], ["Al", 0.6508, 0.6565, 0.9532], ["O", 0.4408, 0.9688, 0.737], ["O", 0.8276, 0.1588, 0.6166], ["La", 0.7343, 0.2437, 0.935], ["Al", 0.7648, 0.5936, 0.8483], ["La", 0.0048, 0.3565, 0.6393], ["Al", 0.7123, 0.6705, 0.7063], ["La", 0.4961, 0.6305, 0.6501], ["O", 0.7066, 0.8321, 0.8754], ["Al", 0.4214, 0.4434, 0.7321], ["O", 0.986, 0.1372, 0.8907], ["O", 0.6725, 0.3386, 0.6163], ["La", 0.2253, 0.0051, 0.9368], ["La", 0.135, 0.6642, 0.8703], ["La", 0.8368, 0.2722, 0.7525], ["La", 0.5924, 0.2279, 0.6604], ["Al", 0.8111, 0.1962, 0.6945], ["O", 0.1211, 0.5446, 0.8153], ["O", 0.7129, 0.6831, 0.9194], ["N", 0.3155, 0.6491, 0.9583], ["O", 0.1604, 0.8477, 0.6155], ["Al", 0.7009, 0.5029, 0.6296], ["O", 0.7028, 0.7897, 0.7305], ["O", 0.3641, 0.0525, 0.6703], ["N", 0.0266, 0.9709, 0.7356], ["Al", 0.8816, 0.6435, 0.6773], ["O", 0.1676, 0.3004, 0.6195], ["O", 0.3552, 0.6728, 0.6202], ["La", 0.4913, 0.2771, 0.8733]]}, "definitions": "The barrier for holes is the channel's valence edge less the insulator's, and that for electrons is the insulator's conduction edge less the channel's. By our own rule, the glass's valence edge passes over one filled level for every 20 anions, which in oxides usually puts it 0.2 to 0.7 eV under the highest, and with nitrogen can put it further. Its conduction edge passes over up to as many empty levels that are spread over fewer than ten atoms.", "run_times": ["r²SCAN and HSE06 on the channel's crystal (4 atoms): 11 s on 16 vCPUs (Intel Xeon).", "melt, quench and vibrations of the glass with PET-MAD, 6 runs (106 atoms): 1,598 to 2,016 s each on 4 vCPUs (AMD EPYC).", "r²SCAN relaxation of the glass in the DFT code, 6 runs (106 atoms): 234 to 486 s each on 16 vCPUs (AMD EPYC).", "levels of the glass in the DFT code, once with HSE06 and twice with dielectric-dependent PBE0, 6 runs (106 atoms): 245 to 659 s each on 16 vCPUs (AMD EPYC, Intel Xeon).", "melt and quench of the insulator on the channel with PET-MAD, 10 runs (291 atoms): 1,149 to 1,602 s each on 16 vCPUs (AMD EPYC).", "r²SCAN relaxation of the stack in the DFT code, 10 runs (381 atoms): 429 to 1,952 s each on 16 vCPUs (AMD EPYC, Intel Xeon)."]}